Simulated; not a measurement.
{"formula": "CaYPtCu", "space_group": "F-43m", "property": "optical response and colour of a metal", "method": {"name": "r²SCAN", "program": "dft", "known_error": "In our tests on 21 metals, its reflectance near 633 nm missed the measured one by 4 percentage points in the median, but by 19 to 28 in copper, TiN and AuAl₂, and in an earlier test by 38 in VN."}, "notes": ["The spectrum is that of independent particles, without local fields or spin–orbit coupling. The free electrons' damping isn't calculated, but taken as 0.1 eV. The transitions between bands are smeared by 0.1 eV, and their lifetimes, which would smooth peaks and dips, are left out.", "A reflectance is a flat surface's at normal incidence, and the colour is that of its mirror reflection in daylight. They and ε are means over polarisations. The film is free-standing and has that mean ε, and the sunlight is AM1.5G. The sphere is far smaller than the wavelength, and a value for a range is a mean over photon energy.", "r²SCAN puts the filled d bands of Cu too high, so any transitions from them begin too low, in a true metal by some tenths of an eV.", "The lowest plasmon is taken as the first energy at which ε₁ rises through zero with an ε₂ under 2, or under 5 if that zero is sharp. The strongest peak of energy loss can lie far higher. Over 8 eV ε₁ often grazes zero, so the plasmon can be many eV wide, and another zero could have counted. Its energy hasn't been tested against measurement."], "values": {"unscreened_plasma_energy_of_free_electrons_eV": 5.71, "lowest_plasmon_eV": 10.71, "interband_onset_eV": null, "reflectance_percent": {"450 nm": 34, "550 nm": 43, "633 nm": 51, "650 nm": 51}, "permittivity_at_633_nm": {"ε1": -3.6, "ε2": 8.2}, "interband_ε2": {"0.5 eV": 75, "0.75 eV": 21, "1 eV": 10, "1.25 eV": 7.3, "1.5 eV": 6.7, "2 eV": 7.7, "3 eV": 7.1, "5 eV": 8.1}, "plasmonic_quality_−ε1/ε2_at_633_nm": 0.44, "colour_CIELAB": {"L*": 72, "a*": 4, "b*": 11, "C*": 12}, "sunlight_absorbed_by_an_opaque_piece_percent": 38, "daylight_through_a_10_nm_film_percent": 49, "absorption_of_a_small_sphere_in_water_um2_per_um3": {"400 to 700 nm": 30, "700 to 1350 nm": 8.6}, "mean_interband_ε2_from_800_to_2500_nm": 18}, "structure": {"cell": {"a": 6.932}, "sites": [["Ca", "4a", 0, 0, 0], ["Y", "4b", 0.5, 0.5, 0.5], ["Pt", "4c", 0.25, 0.25, 0.25], ["Cu", "4d", 0.75, 0.75, 0.75]], "relaxed_in": "r²SCAN", "starting_structure": "a calculated one from the Alexandria database"}, "ground_state": {"method": "r²SCAN", "program": "dft", "energy_above_hull_meV_per_atom": 106, "magnetic_order": "none"}, "notes_on_the_results": {"notes": ["The mean ε₁ first rises through zero at 2.59 eV, but with an ε₂ of 6.9 that is too damped to count as a plasmon. The lowest zero that is sharp, or has little loss, is the plasmon at 10.71 eV.", "Up to 8 eV, the mean ε₂ of the transitions between bands has a local peak of 9.7 at 5.3 eV. It is already over 1 at 0.3 eV, the lowest energy that is looked at, so no onset is given. A clear window, in which it stays under 1 just above the plasmon, is looked for only where the plasmon lies under 5 eV.", "Between 0.5 and 5 eV, a small sphere of it in water absorbs with its most prominent peak at 4.60 eV, where its cross-section for each volume is 50 μm² per μm³ and ε is 1.2 + 6.4i. The sphere's plasmon needs ε₁ near −3.5 and a small ε₂."]}, "run_times": {"this_property": ["r²SCAN single point with independent-particle optics (4 atoms, 9×9×9 k-mesh, 70 bands, k·p interpolation between the k-points): 29 s on 4 vCPUs (Intel Xeon)."]}}